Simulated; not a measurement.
{"material": "amorphous SiO₂/largely crystalline HfO₂ with an oxide layer of 50% Ba and 50% Dy", "family": "dipole layers between amorphous silica and largely crystalline hafnia", "design": {"dopant": "Dy", "codopant": "Ba", "share": 50}, "added_cations_1e14_per_cm2": {"Ba": 3.63, "Dy": 3.63}, "method": "Learned potentials made this structure. NEP89 quenched the two films, and PET-MAD relaxed them, and then, with every mass set to 25 u, melted the middle of the stack at 5000 K, held it at 3200 K for 4.5 ps, cooled it to 1400 K in 9 ps and then to 100 K, and relaxed it. r²SCAN in our DFT code at 500 eV (PAW, Γ point, dipole correction) then relaxed it for up to 12 steps, towards 0.12 eV/Å. Atoms tagged 0 stayed where the potentials put them, and those tagged 2 moved as one body. The undoped stacks' and crystalline oxides' values were calculated beforehand in our DFT code, with the same PAW files. A threshold shift is the vacuum step of a blank, which is the same stack with a layer of HfO₂, less this stack's. The learned potential is poor for open 4f shells, so it melted Y in place of Dy, and only the DFT relaxation tells the two apart. There Dy is trivalent, with its 4f electrons held in the core, so their levels are left out of the gap.", "check_against_measurements": "This method missed its check: for six elements, differences between mean shifts were 0.32 V off, where 0.25 was allowed and predicting no change gives 0.44. That supports a large change's direction, and not its size. The other quantities are unchecked. No measured shift was compared for Ba. Measured with Dy alone, in other stacks: about −0.25 V from a 1 nm cap, of which an unknown share reached the interface (Van Elshocht et al., Journal of Vacuum Science and Technology B 27, 209, 2009).", "limits": "There is no silicon channel, gate metal or fixed charge, and the layer was put at the interface by hand. The potentials have no explicit long-range electrostatics. PET-MAD's energies favour large dipoles more than r²SCAN's do, so it probably exaggerates differences between layers. The slab's free faces can set its gap. The melt's height is fixed by an assumed volume for each oxide, which the added thickness mostly repeats.", "note": "This is one small glass. Its step scatters from glass to glass by 0.6 to 1.2 V, depending on the layer, so only the mean of many is a prediction. A state's shares are as our DFT code divides it among the atoms, and another division would give other shares.", "caution": "Some of these results are doubtful; see the notes after them.", "zero_of_the_shifts": "The blank only adds HfO₂ to HfO₂, which should shift nothing, yet its vacuum step lies 0.26 ± 0.05 V from that of the stack with no layer, for an unknown cause. So the zero of these shifts is unsure by about that much, and those from the blank were mostly more negative than the measured ones.", "threshold_shift_of_all_cells_V": {"mean": -0.98, "standard_error": 0.08, "cells": 128, "mean_from_the_stack_with_no_layer": -0.715}, "r2SCAN": {"vacuum_step_hafnia_less_silica_eV": -0.601, "slab_gap_eV": 4.309, "highest_filled_state_shares": {"O": 0.92, "Si": 0.03, "Hf": 0.0, "Dy": 0.0, "Ba": 0.04}, "lowest_empty_state_shares": {"O": 0.4, "Si": 0.0, "Hf": 0.58, "Dy": 0.0, "Ba": 0.01}, "threshold_shift_V": -0.817, "largest_force_left_eV_per_angstrom": 0.085, "dopants": {"Ba": {"effective_coordination_number": 5.73, "oxygen_bond_angstrom": 2.707, "share_of_its_oxygens_on_Si": 0.65, "share_of_its_oxygens_on_Hf": 0.43}, "Dy": {"effective_coordination_number": 5.74, "oxygen_bond_angstrom": 2.276, "share_of_its_oxygens_on_Si": 0.5, "share_of_its_oxygens_on_Hf": 0.59}}, "Si_O_Si_bridges": 41, "oxygens_on_one_Si": 14, "O_O_bonds": 0}, "structure_from_the_learned_potentials": {"cell_angstrom": [10.5, 10.5, 30.0], "elements": "O O O O O O Si O O O O O Si Si O O Si O O Si O O Si Si O O O Si O Si Si O O O O O Si O O O Si O O Si Si Si O Si Si Si Si Si O O Si Si O O O O O Si O O Si O O O O O O O Hf O Hf Hf O Hf Hf Hf O Hf O O O O O O O Hf Hf O Hf Hf O O O O Hf O O O Hf O O O O Hf O O O O O Hf O O O Hf Hf Hf O Hf O O O Hf Hf O O O O O O O O O O Hf Hf O O O Hf O Dy O Ba Ba O O O O Dy O O O Dy Ba Ba Dy O O", "tags": "110111010000111101000011111101010110011010100010111110011111100110000001211121212222122121212111212211212112111221112111122221221122122221211122111111111111111111", "positions_angstrom": [[0.35, 3.265, 12.23], [3.527, 8.262, 13.223], [5.738, 10.232, 6.572], [7.059, 0.338, 14.908], [4.322, 5.241, 10.904], [4.243, 2.88, 9.719], [6.43, 6.566, 7.8], [3.1, 6.823, 15.687], [1.25, 0.537, 7.685], [0.655, 1.933, 5.565], [3.642, 8.702, 7.01], [6.142, 5.999, 9.322], [5.028, 7.829, 13.143], [4.966, 6.574, 10.302], [10.064, 1.339, 9.375], [4.275, 0.748, 11.19], [0.728, 7.141, 8.201], [2.128, 1.6, 9.844], [9.621, 7.134, 5.655], [8.644, 1.46, 8.54], [10.139, 5.967, 7.959], [3.02, 0.403, 5.892], [7.255, 10.161, 13.427], [0.015, 1.984, 13.207], [0.726, 9.328, 14.368], [7.733, 2.46, 9.37], [8.772, 9.572, 13.287], [4.667, 6.319, 15.807], [0.461, 9.756, 5.46], [5.233, 1.372, 12.379], [0.999, 1.764, 8.722], [5.493, 7.344, 11.621], [2.16, 6.698, 7.549], [0.868, 7.275, 9.799], [1.228, 5.861, 11.964], [4.944, 6.432, 7.086], [1.363, 0.512, 6.069], [1.705, 4.759, 14.179], [0.257, 0.568, 12.411], [7.773, 0.113, 8.314], [3.726, 1.32, 9.739], [8.379, 9.39, 6.143], [5.351, 2.977, 12.026], [7.14, 9.61, 7.2], [4.124, 10.233, 6.95], [3.674, 7.267, 7.721], [6.699, 0.663, 12.279], [10.28, 2.947, 6.55], [0.149, 6.902, 11.193], [10.44, 9.599, 13.014], [5.53, 0.792, 15.392], [1.511, 4.356, 12.637], [5.018, 4.765, 16.162], [0.056, 8.493, 7.606], [9.87, 8.713, 6.153], [4.157, 3.682, 11.135], [0.68, 2.112, 14.651], [4.764, 10.151, 16.204], [6.274, 8.868, 13.445], [9.182, 6.349, 11.293], [8.84, 1.99, 13.383], [9.252, 5.818, 6.602], [8.962, 2.128, 7.088], [4.763, 1.18, 13.946], [8.316, 3.157, 14.426], [9.746, 4.379, 5.959], [3.961, 7.389, 9.316], [6.796, 8.162, 7.864], [7.65, 5.815, 7.008], [4.055, 0.388, 8.443], [0.745, 3.134, 7.865], [2.81, 3.6, 12.008], [5.146, 6.749, 23.01], [8.802, 4.245, 20.037], [6.801, 3.721, 16.65], [8.507, 5.857, 18.858], [5.145, 2.865, 24.484], [6.925, 8.478, 20.433], [3.395, 4.161, 24.114], [1.65, 0.428, 19.06], [1.646, 2.865, 24.486], [6.896, 9.412, 24.111], [10.396, 0.382, 22.725], [6.895, 2.911, 22.529], [6.918, 7.035, 19.007], [5.148, 8.117, 24.481], [5.145, 0.057, 24.536], [5.029, 7.012, 20.789], [3.393, 2.91, 22.529], [1.713, 5.742, 19.033], [3.395, 9.411, 24.111], [7.131, 9.814, 18.812], [6.893, 4.161, 24.113], [10.446, 2.996, 20.449], [10.384, 1.744, 18.867], [3.249, 1.898, 18.807], [3.395, 0.383, 22.722], [5.205, 9.528, 20.615], [8.643, 6.747, 23.011], [10.399, 8.162, 22.525], [10.22, 9.712, 18.828], [8.66, 1.825, 20.942], [10.396, 9.409, 24.112], [1.522, 4.271, 20.401], [3.396, 5.634, 22.724], [8.36, 5.269, 16.909], [5.192, 1.862, 20.765], [1.645, 6.747, 23.009], [10.355, 6.789, 18.844], [1.604, 9.508, 20.549], [8.671, 9.562, 20.859], [8.646, 8.116, 24.482], [8.645, 0.058, 24.54], [6.855, 3.215, 20.348], [3.497, 4.64, 18.793], [1.096, 4.623, 17.522], [10.396, 2.909, 22.531], [8.678, 0.454, 19.415], [10.374, 8.279, 20.39], [3.447, 3.193, 20.351], [1.643, 1.758, 20.874], [5.146, 1.498, 23.011], [3.396, 8.16, 22.527], [1.645, 5.307, 24.536], [5.145, 5.307, 24.538], [5.08, 5.939, 19.05], [1.645, 1.497, 23.013], [8.647, 2.866, 24.486], [8.626, 2.781, 15.999], [7.17, 1.944, 18.811], [8.642, 5.307, 24.54], [6.894, 5.633, 22.724], [1.612, 6.991, 20.861], [6.899, 8.162, 22.526], [1.645, 8.116, 24.48], [6.898, 0.385, 22.723], [1.646, 0.056, 24.539], [3.404, 8.466, 20.452], [10.394, 4.161, 24.115], [6.575, 4.51, 18.579], [5.178, 4.374, 20.602], [8.678, 7.004, 20.843], [8.647, 1.498, 23.014], [10.393, 5.633, 22.726], [1.679, 7.211, 14.014], [5.364, 6.681, 14.316], [2.891, 2.98, 16.339], [9.972, 0.258, 16.148], [0.309, 8.289, 12.104], [5.602, 2.018, 16.464], [5.168, 7.144, 17.097], [9.144, 4.451, 13.95], [10.351, 4.824, 15.788], [6.788, 3.62, 14.53], [3.46, 9.777, 18.863], [1.759, 10.474, 17.101], [3.284, 8.794, 16.936], [8.075, 3.953, 11.072], [8.167, 6.775, 13.862], [5.272, 0.569, 18.915], [3.187, 7.209, 18.792], [10.359, 6.787, 15.06]]}, "structure_after_r2SCAN": {"cell_angstrom": [10.5, 10.5, 30.0], "elements": "O O O O O O Si O O O O O Si Si O O Si O O Si O O Si Si O O O Si O Si Si O O O O O Si O O O Si O O Si Si Si O Si Si Si Si Si O O Si Si O O O O O Si O O Si O O O O O O O Hf O Hf Hf O Hf Hf Hf O Hf O O O O O O O Hf Hf O Hf Hf O O O O Hf O O O Hf O O O O Hf O O O O O Hf O O O Hf Hf Hf O Hf O O O Hf Hf O O O O O O O O O O Hf Hf O O O Hf O Dy O Ba Ba O O O O Dy O O O Dy Ba Ba Dy O O", "tags": "110111010000111101000011111101010110011010100010111110011111100110000001211121212222122121212111212211212112111221112111122221221122122221211122111111111111111111", "positions_angstrom": [[0.373, 3.273, 12.055], [3.575, 8.39, 13.223], [5.738, 10.232, 6.572], [7.14, 0.421, 14.78], [4.357, 5.276, 10.932], [4.248, 2.922, 9.645], [6.43, 6.566, 7.8], [3.11, 6.805, 15.58], [1.25, 0.537, 7.685], [0.655, 1.933, 5.565], [3.642, 8.702, 7.01], [6.142, 5.999, 9.322], [5.061, 7.91, 13.08], [4.977, 6.601, 10.295], [10.068, 1.322, 9.362], [4.311, 0.78, 11.124], [0.728, 7.141, 8.201], [2.14, 1.628, 9.828], [9.621, 7.134, 5.655], [8.644, 1.46, 8.54], [10.139, 5.967, 7.959], [3.02, 0.403, 5.892], [7.333, 10.187, 13.326], [0.039, 2.008, 13.054], [0.816, 9.314, 14.319], [7.754, 2.48, 9.366], [8.851, 9.589, 13.232], [4.69, 6.346, 15.652], [0.461, 9.756, 5.46], [5.31, 1.395, 12.268], [0.999, 1.764, 8.722], [5.501, 7.445, 11.551], [2.16, 6.698, 7.549], [0.882, 7.303, 9.779], [1.249, 5.851, 11.867], [4.944, 6.432, 7.086], [1.363, 0.512, 6.069], [1.745, 4.75, 14.056], [0.335, 0.56, 12.345], [7.773, 0.113, 8.314], [3.735, 1.36, 9.701], [8.379, 9.39, 6.143], [5.42, 2.999, 11.922], [7.14, 9.61, 7.2], [4.124, 10.233, 6.95], [3.674, 7.267, 7.721], [6.757, 0.653, 12.155], [10.28, 2.947, 6.55], [0.156, 6.919, 11.165], [10.525, 9.598, 12.968], [5.605, 0.857, 15.245], [1.532, 4.344, 12.517], [5.095, 4.819, 16.041], [0.056, 8.493, 7.606], [9.87, 8.713, 6.153], [4.2, 3.704, 11.076], [0.711, 2.222, 14.483], [4.875, 10.17, 16.007], [6.349, 8.898, 13.4], [9.182, 6.406, 11.27], [8.878, 1.992, 13.253], [9.252, 5.818, 6.602], [8.962, 2.128, 7.088], [4.82, 1.231, 13.822], [8.333, 3.171, 14.282], [9.746, 4.379, 5.959], [3.961, 7.389, 9.316], [6.796, 8.162, 7.864], [7.65, 5.815, 7.008], [4.055, 0.388, 8.443], [0.745, 3.134, 7.865], [2.848, 3.582, 11.933], [5.21, 7.109, 22.667], [8.887, 4.617, 19.757], [6.914, 3.755, 16.612], [8.587, 6.19, 18.539], [5.209, 3.225, 24.141], [6.999, 8.843, 20.091], [3.46, 4.521, 23.771], [1.725, 0.78, 18.76], [1.71, 3.226, 24.143], [6.961, 9.772, 23.768], [10.46, 0.742, 22.382], [6.96, 3.271, 22.186], [7.025, 7.415, 18.662], [5.212, 8.477, 24.138], [5.21, 0.417, 24.193], [5.103, 7.372, 20.454], [3.458, 3.27, 22.186], [1.76, 6.053, 18.758], [3.46, 9.771, 23.768], [7.21, 10.224, 18.479], [6.958, 4.521, 23.77], [10.529, 3.383, 20.095], [10.449, 2.071, 18.556], [3.31, 2.233, 18.503], [3.46, 0.743, 22.379], [5.267, 9.872, 20.252], [8.708, 7.107, 22.668], [10.463, 8.522, 22.182], [10.292, 10.044, 18.505], [8.698, 2.192, 20.587], [10.46, 9.769, 23.77], [1.618, 4.638, 20.193], [3.461, 5.994, 22.381], [8.418, 5.392, 16.638], [5.298, 2.201, 20.394], [1.709, 7.107, 22.666], [10.419, 7.15, 18.509], [1.668, 9.859, 20.236], [8.745, 9.926, 20.526], [8.71, 8.476, 24.139], [8.709, 0.418, 24.198], [6.901, 3.585, 20.055], [3.544, 5.0, 18.52], [0.989, 4.734, 17.484], [10.461, 3.269, 22.188], [8.764, 0.816, 19.096], [10.442, 8.622, 20.061], [3.508, 3.548, 20.041], [1.706, 2.11, 20.533], [5.211, 1.858, 22.668], [3.461, 8.52, 22.184], [1.71, 5.667, 24.194], [5.209, 5.667, 24.195], [5.153, 6.277, 18.744], [1.71, 1.857, 22.67], [8.711, 3.226, 24.143], [8.742, 2.861, 15.851], [7.255, 2.428, 18.359], [8.706, 5.667, 24.197], [6.958, 5.993, 22.381], [1.664, 7.338, 20.525], [6.963, 8.522, 22.183], [1.709, 8.476, 24.137], [6.962, 0.745, 22.38], [1.711, 0.417, 24.196], [3.465, 8.807, 20.111], [10.459, 4.521, 23.772], [6.659, 4.892, 18.363], [5.227, 4.716, 20.341], [8.747, 7.361, 20.508], [8.712, 1.859, 22.671], [10.458, 5.994, 22.383], [1.732, 7.171, 13.901], [5.366, 6.678, 14.152], [2.974, 3.075, 16.007], [10.004, 0.359, 15.957], [0.382, 8.287, 12.067], [5.6, 2.051, 16.344], [5.243, 7.272, 16.844], [9.117, 4.472, 13.752], [10.394, 4.742, 15.641], [6.794, 3.527, 14.448], [3.499, 10.1, 18.52], [1.85, 10.844, 16.784], [3.226, 9.031, 16.628], [8.046, 4.058, 11.045], [8.174, 6.809, 13.982], [5.294, 0.89, 18.551], [3.209, 7.559, 18.46], [10.444, 6.742, 14.958]]}, "notes_on_the_results": {"known_limit": "Where our DFT code holds a lanthanide's 4f shell in the core, it uses pslibrary's PAW files with an added f projector. That projector was set by agreement with VASP, so a repeat in VASP isn't wholly independent. "}, "run_times": ["melt and quench of 2 cells with the learned potential PET-MAD, 64 runs (162 atoms): 2,044 to 5,319 s each on 4 vCPUs (AMD EPYC, Intel Xeon).", "r²SCAN relaxation in our DFT code, 128 runs (162 atoms): 120 to 1,355 s each on 16 vCPUs (AMD EPYC, Intel Xeon).", "HSE06 single point in our DFT code, 4 runs (162 atoms): 487 to 841 s each on 16 vCPUs (AMD EPYC)."]}